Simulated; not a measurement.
{"film": "amorphous Zr₂Al₂O₇", "guest": "Ta", "method": "Plane-wave PAW DFT in our DFT code, at Γ, in fixed periodic cells with one added atom of the guest. Many starts were proposed by a learned potential, and r²SCAN found every structure here, with a cutoff of 330 eV, coarse grids and a held total spin. Energies are single points at those structures, with a free spin and the program's search for lower electronic states, in r²SCAN, r²SCAN+rVV10 and PBEsol at 570 eV, and in HSE06 and DD-PBE0 at 510 eV. (The cutoffs are smooth, and the program's warnings quote their upper ends, 10% higher.) Another method may prefer another site, spin or path than r²SCAN's. DD-PBE0 is PBE0 with 1/ε∞ of exact exchange, here 0.26. A full shell with a wide gap was tested for a magnetic state only in r²SCAN. There is no spin–orbit coupling, and no thermal or zero-point term. A cell's highest filled and lowest empty Kohn–Sham levels are given where they lie at the guest, shifted for its images, which can put them outside the gap.", "cells": "The film is modelled by 6 periodic cells, with no surface, which were chosen from 8 for a low energy and a wide gap. First the learned potential PET-MAD-S 1.6 quenched them from the melt at a median rate of about 60 K/ps, with springs to keep hot anions from pairing. r²SCAN, in an earlier build of our DFT code, then aged each by keeping whichever of over 100 local disturbances lowered it, and r²SCAN+rVV10 relaxed it to zero stress. This record uses 2 of them.", "check_against_measurements": "We found no measured energy of solution or charge level to check these against. Ten ions' bonds in silica, two silicate glasses and As₂Se₃ were a mean of 3.7% from those in X-ray absorption, and mostly too long, which missed our mark of 3%. The measured ions have compensating charges nearby, which these lack, and six are in a glass of another composition.", "known_errors": "Cells scatter by a median 0.14 eV, and in 10 trials another seed's first search moved the stablest energy by a mean of 0.15 eV (each about 6% of a typical one), and at worst by 0.65 eV. In cells four times as large, 9 energies at charge +1 moved by a mean of 0.02 eV (about 1%), 16 at +2 by 0.10 eV (2%), and 10 at higher charges by 0.25 eV (5%), and at worst by 0.53 eV. About a tenth of charged sites have a potential that is centred away from the guest, and can be further off. VASP's r²SCAN, at the same structures, differed from 21 energies of solution by a mean of 0.04 eV (1.5%). A search twice as hard found a site over 0.1 eV lower for 16 of 81 charges, and ended that much higher for 3. Real films have rarer and deeper sites, and other defects, than a few small cells do, and their density may differ.", "film_alone": {"atoms_in_a_cell": {"Al": 20, "O": 70, "Zr": 20}, "density_g_per_cm3": 4.74, "r²SCAN_permittivity_at_Γ_as_a_median_of_three_cells": {"static": 15.85, "optical": 3.91}, "gap_at_Γ_eV": {"r²SCAN": 4.27, "r²SCAN+rVV10": 4.26, "PBEsol": 3.74, "HSE06": 5.4, "DD-PBE0": 6.26}}, "definitions": "An energy of solution is that of moving one atom from its own crystal (bcc Ta, relaxed in each semilocal method on a dense mesh), or from the vacuum, to the lowest site found in a cell. Any electrons go to or from the middle of that method's gap. A real contact sets another Fermi level, and each eV higher adds the charge × 1 eV, so a negative energy needn't mean that the metal dissolves. A charge is the whole cell's, and needn't be the guest's oxidation state. Its images are corrected by Kumagai and Oba's scheme. Charges from 0 to +5 were tried. A learned potential relaxed over 100 starts in a cell, in its voids and its bonds, and at each charge r²SCAN relaxed the lowest few and some others. In cell 1 r²SCAN also started from low sites found there for Mo and W. In cell 2 r²SCAN also started from low sites found there for W and Mo. The guest replaces no atom, so a slow reaction with the film could end lower. A charge has values only if r²SCAN leaves no loose electron, hole or spin in the film in at least half of the cells, though the film's own bonds may take up or give a pair of electrons. A level under 0 or over the gap lies in a band. Two of the film's atoms count as bonded up to 0.33 Å over their covalent radii's sum, unless both are Si, Ge, B or P and they share two or more N, O or C neighbours. A bond is listed as broken or made only if their distance also changes by over 0.5 Å, and a metal's contacts with metals, Si or Ge aren't listed.", "stablest_charge_at_mid-gap": {"r²SCAN": "+5", "r²SCAN+rVV10": "+5", "PBEsol": "+5", "HSE06": "+5", "DD-PBE0": "+5"}, "its_mean_energy_of_solution_eV": {"from_its_crystal": {"r²SCAN": -2.55, "r²SCAN+rVV10": -2.69, "PBEsol": -2.37}, "from_the_free_atom": {"r²SCAN": -10.47, "r²SCAN+rVV10": -10.99, "PBEsol": -11.3, "HSE06": -11.24, "DD-PBE0": -11.36}}, "references'_moments_μB": {"the_free_atom": 3.0}, "mean_charge_levels_over_the_valence_edge_eV": {"r²SCAN": {"+5/+2": 2.8, "+2/+1": 3.12, "+1/0": 3.59}, "r²SCAN+rVV10": {"+5/+2": 2.78, "+2/+1": 3.11, "+1/0": 3.56}, "PBEsol": {"+5/+4": 2.44, "+4/+2": 2.47, "+2/+1": 2.69, "+1/0": 3.32}, "HSE06": {"+5/+2": 3.64, "+2/+1": 3.95, "+1/0": 4.5}, "DD-PBE0": {"+5/+2": 4.1, "+2/+1": 4.42, "+1/0": 4.96}}, "methods_agree_on": {"the_stablest_charge": true, "the_sign_from_its_crystal": true, "the_sign_from_the_free_atom": true}, "by_charge": {"0": {"mean_from_its_crystal_eV": {"r²SCAN": 1.9, "r²SCAN+rVV10": 1.69, "PBEsol": 1.69}, "mean_from_the_free_atom_eV": {"r²SCAN": -6.02, "r²SCAN+rVV10": -6.61, "PBEsol": -7.24, "HSE06": -5.37, "DD-PBE0": -5.34}, "r²SCAN_lowest_sites": {"cell 1": {"from_its_crystal_eV": 2.42, "film's_bonds_changed": {"broken": {"Al–O": 1, "Zr–O": 4}, "made": {"Al–O": 1, "Zr–O": 4}}, "neighbours_Å": "O 1.95, O 2.10, O 2.13, O 2.15, O 2.19, O 2.21, Zr 2.69", "guest's_Bader_charge_e": 1.82, "cell's_moment_μB": 1.0, "guest's_Hirshfeld_moment_μB": 0.02, "atoms_within_3.6_Å_of_the_guest_xyz": "O 1.04 -1.64 0.21; O -0.23 1.26 -1.66; O -0.97 -1.26 -1.42; O -0.31 -0.22 2.12; O 0.54 1.97 0.81; O -1.78 1.27 0.28; Zr 2.00 1.17 -1.37; Zr 1.11 -1.85 -2.05; Al -1.42 0.15 -2.66; Al -3.11 -0.03 0.16; Zr -0.72 3.07 -0.66; Zr -1.49 1.73 2.33; Al 1.03 -0.92 3.04; O 3.32 -0.41 -0.39; Zr -1.79 -1.86 2.18; O 2.22 0.42 2.67; O -2.86 -0.04 2.04; O -3.00 -1.87 0.36; O 0.08 -0.48 -3.53"}, "cell 2": {"from_its_crystal_eV": 1.39, "film's_bonds_changed": {"broken": {"Al–O": 6, "Zr–O": 16}, "made": {"Al–O": 10, "Zr–O": 9}}, "neighbours_Å": "O 1.97, O 2.08, O 2.12, O 2.18, O 2.19, O 2.25, O 2.35", "guest's_Bader_charge_e": 2.32, "cell's_moment_μB": 1.0, "atoms_within_3.6_Å_of_the_guest_xyz": "O 1.28 0.91 -1.19; O -0.24 -1.62 1.27; O -1.46 0.27 -1.51; O -0.68 2.07 0.07; O -1.95 0.23 0.97; O 1.44 0.29 1.71; O 1.87 -1.39 -0.32; Al -2.42 1.51 -0.42; Zr 1.71 -0.74 -2.37; Zr -1.26 1.98 2.12; Zr 0.89 -3.12 0.38; Zr 0.66 -1.21 3.14; O -0.88 -3.25 -0.67; Al -1.44 0.96 -3.09"}}}, "+1": {"mean_from_its_crystal_eV": {"r²SCAN": 0.45, "r²SCAN+rVV10": 0.26, "PBEsol": 0.24}, "mean_from_the_free_atom_eV": {"r²SCAN": -7.47, "r²SCAN+rVV10": -8.04, "PBEsol": -8.69, "HSE06": -7.17, "DD-PBE0": -7.17}, "r²SCAN_lowest_sites": {"cell 1": {"from_its_crystal_eV": 1.28, "charge_correction_in_that_eV": 0.12, "film's_bonds_changed": {"broken": {"Zr–O": 3}, "made": {"Al–O": 1, "Zr–O": 3}}, "neighbours_Å": "O 1.94, O 2.08, O 2.13, O 2.13, O 2.19, O 2.23, Zr 2.66", "guest's_Bader_charge_e": 1.86, "cell's_moment_μB": 0, "highest_filled_level": {"over_the_film's_valence_edge_eV": 2.79, "share_on_the_guest": 0.24}, "atoms_within_3.6_Å_of_the_guest_xyz": "O 1.04 -1.63 0.23; O -0.20 1.19 -1.69; O -0.30 -0.17 2.10; O -0.95 -1.27 -1.43; O 0.76 1.96 0.61; O -1.72 1.39 0.32; Zr 2.01 1.17 -1.29; Zr 1.11 -1.84 -2.06; Al -1.41 0.12 -2.68; Al -3.06 0.02 0.16; Zr -0.60 3.05 -0.88; Al 1.04 -0.89 3.00; Zr -1.50 1.74 2.38; O 3.32 -0.33 -0.37; Zr -1.78 -1.86 2.17; O 2.24 0.43 2.63; O -2.83 -0.01 2.03; O -3.00 -1.85 0.37; O -3.15 0.16 -1.69; O 0.09 -0.51 -3.56"}, "cell 2": {"from_its_crystal_eV": -0.39, "film's_bonds_changed": {"broken": {"Al–O": 5, "Zr–O": 17}, "made": {"Al–O": 9, "Zr–O": 9}}, "neighbours_Å": "O 1.98, O 2.07, O 2.14, O 2.15, O 2.21, O 2.21, O 2.42", "guest's_Bader_charge_e": 2.28, "cell's_moment_μB": 0, "highest_filled_level": {"over_the_film's_valence_edge_eV": 2.81, "share_on_the_guest": 0.41}, "atoms_within_3.6_Å_of_the_guest_xyz": "O 1.26 0.87 -1.24; O -0.22 -1.67 1.20; O -1.94 0.21 0.89; O -1.43 0.23 -1.58; O 1.51 0.20 1.60; O -0.73 2.09 -0.02; O 1.88 -1.46 -0.46; Al -2.42 1.46 -0.50; Zr 1.59 -0.78 -2.44; Zr -1.17 1.91 2.05; Zr 0.88 -3.17 0.24; Zr 0.75 -1.27 3.05; O -0.87 -3.23 -0.82; O -0.31 0.60 3.47; Al -1.40 0.95 -3.16"}}}, "+2": {"mean_from_its_crystal_eV": {"r²SCAN": -0.54, "r²SCAN+rVV10": -0.73, "PBEsol": -0.59}, "mean_from_the_free_atom_eV": {"r²SCAN": -8.46, "r²SCAN+rVV10": -9.03, "PBEsol": -9.52, "HSE06": -8.43, "DD-PBE0": -8.46}, "r²SCAN_lowest_sites": {"cell 1": {"from_its_crystal_eV": 0.43, "charge_correction_in_that_eV": 0.44, "film's_bonds_changed": {"broken": {"Zr–O": 3}, "made": {"Al–O": 1, "Zr–O": 2}}, "neighbours_Å": "O 1.92, O 2.07, O 2.10, O 2.11, O 2.15, O 2.21, Zr 2.72", "guest's_Bader_charge_e": 2.06, "cell's_moment_μB": 1.0, "guest's_Hirshfeld_moment_μB": 0.31, "highest_filled_level": {"over_the_film's_valence_edge_eV": 2.33, "share_on_the_guest": 0.27}, "atoms_within_3.6_Å_of_the_guest_xyz": "O 1.05 -1.60 0.16; O -0.17 1.16 -1.71; O -0.30 -0.17 2.08; O -0.92 -1.26 -1.42; O 0.86 1.89 0.55; O -1.68 1.40 0.33; Zr 2.07 1.24 -1.26; Al -1.42 0.11 -2.68; Zr 1.10 -1.90 -2.13; Al -3.06 0.04 0.17; Zr -0.59 3.05 -0.91; Al 1.04 -0.89 3.01; Zr -1.52 1.74 2.42; O 3.34 -0.28 -0.32; Zr -1.80 -1.86 2.18; O -2.94 -1.81 0.36; O -2.83 0.00 2.05; O 2.24 0.42 2.66; O -3.15 0.17 -1.68"}, "cell 2": {"from_its_crystal_eV": -1.51, "charge_correction_in_that_eV": 0.21, "film's_bonds_changed": {"broken": {"Al–O": 5, "Zr–O": 17}, "made": {"Al–O": 9, "Zr–O": 9}}, "neighbours_Å": "O 1.99, O 2.08, O 2.09, O 2.13, O 2.16, O 2.19, O 2.25", "guest's_Bader_charge_e": 2.62, "cell's_moment_μB": 1.0, "guest's_Hirshfeld_moment_μB": 0.59, "highest_filled_level": {"over_the_film's_valence_edge_eV": 2.25, "share_on_the_guest": 0.46}, "atoms_within_3.6_Å_of_the_guest_xyz": "O 1.25 0.85 -1.29; O -1.38 0.22 -1.54; O -0.23 -1.67 1.23; O -1.90 0.24 0.93; O 1.45 0.25 1.58; O -0.66 2.09 0.04; O 1.71 -1.39 -0.48; Al -2.40 1.50 -0.44; Zr -1.14 1.98 2.11; Zr 1.81 -0.74 -2.50; Zr 0.86 -3.20 0.25; O -0.86 -3.16 -0.84; Zr 0.76 -1.26 3.07; Al -1.34 0.94 -3.13; O -0.29 0.63 3.49; Zr 3.37 -0.82 0.90"}}}, "+3": {"mean_from_its_crystal_eV": {"r²SCAN": -1.03, "r²SCAN+rVV10": -1.21, "PBEsol": -1.11}, "mean_from_the_free_atom_eV": {"r²SCAN": -8.95, "r²SCAN+rVV10": -9.52, "PBEsol": -10.04, "HSE06": -9.11, "DD-PBE0": -9.17}, "r²SCAN_lowest_sites": {"cell 1": {"from_its_crystal_eV": -0.03, "charge_correction_in_that_eV": 0.97, "film's_bonds_changed": {"broken": {"Zr–O": 4}, "made": {"Al–O": 1, "Zr–O": 2}}, "neighbours_Å": "O 1.90, O 2.06, O 2.08, O 2.08, O 2.08, O 2.18", "guest's_Bader_charge_e": 2.31, "cell's_moment_μB": 0, "highest_filled_level": {"over_the_film's_valence_edge_eV": 1.55, "share_on_the_guest": 0.34}, "atoms_within_3.6_Å_of_the_guest_xyz": "O 1.05 -1.58 0.08; O -0.87 -1.22 -1.41; O -0.30 -0.20 2.05; O -0.16 1.15 -1.72; O 0.92 1.79 0.52; O -1.67 1.36 0.33; Zr 2.11 1.29 -1.26; Al -1.42 0.10 -2.68; Al -3.08 0.06 0.18; Zr 1.11 -1.97 -2.22; Zr -0.61 3.04 -0.94; Al 1.02 -0.91 3.01; O 3.32 -0.26 -0.27; O -2.85 -1.76 0.34; Zr -1.55 1.73 2.44; Zr -1.84 -1.88 2.20; O 2.23 0.39 2.68; O -2.85 -0.01 2.06; O -3.16 0.17 -1.67"}, "cell 2": {"from_its_crystal_eV": -2.03, "charge_correction_in_that_eV": 0.66, "film's_bonds_changed": {"broken": {"Al–O": 5, "Zr–O": 13}, "made": {"Al–O": 9, "Zr–O": 7}}, "neighbours_Å": "O 1.97, O 1.98, O 2.05, O 2.06, O 2.11, O 2.13, O 2.17", "guest's_Bader_charge_e": 3.02, "cell's_moment_μB": 0, "lowest_empty_level": {"over_the_film's_valence_edge_eV": 3.06, "share_on_the_guest": 0.44}, "atoms_within_3.6_Å_of_the_guest_xyz": "O 1.23 0.84 -1.29; O -1.32 0.16 -1.47; O 1.24 0.41 1.57; O -0.26 -1.63 1.24; O 1.56 -1.34 -0.46; O -0.60 2.04 0.15; O -1.91 0.24 1.02; Al -2.40 1.55 -0.30; Zr -1.12 2.07 2.22; Zr 2.01 -0.71 -2.46; Zr 0.80 -3.20 0.31; O -0.88 -3.12 -0.85; Zr 0.69 -1.21 3.12; Al -1.30 0.98 -3.03; Zr 3.32 -0.81 0.94"}}}, "+4": {"mean_from_its_crystal_eV": {"r²SCAN": -1.87, "r²SCAN+rVV10": -2.02, "PBEsol": -1.8}, "mean_from_the_free_atom_eV": {"r²SCAN": -9.78, "r²SCAN+rVV10": -10.32, "PBEsol": -10.73, "HSE06": -10.28, "DD-PBE0": -10.38}, "r²SCAN_lowest_sites": {"cell 1": {"from_its_crystal_eV": -1.08, "charge_correction_in_that_eV": 1.21, "film's_bonds_changed": {"broken": {"Al–O": 21, "Zr–O": 21}, "made": {"Al–O": 23, "Zr–O": 23}}, "neighbours_Å": "O 1.91, O 1.95, O 1.95, O 2.01, O 2.07, O 2.09", "guest's_Bader_charge_e": 3.03, "cell's_moment_μB": 1.0, "lowest_empty_level": {"over_the_film's_valence_edge_eV": 3.17, "share_on_the_guest": 0.4}, "atoms_within_3.6_Å_of_the_guest_xyz": "O -1.63 0.76 -0.63; O 0.27 0.52 1.86; O 0.23 -1.41 -1.32; O 0.60 1.89 -0.36; O 2.05 -0.24 0.04; O -1.35 -1.46 0.65; Al -0.65 -2.92 -0.48; Zr 2.46 0.94 1.70; Zr -3.09 -0.86 -0.64; Al 0.21 3.30 0.65; O 0.61 -3.27 0.82; O 1.59 1.13 -2.98"}, "cell 2": {"from_its_crystal_eV": -2.65, "charge_correction_in_that_eV": 1.05, "film's_bonds_changed": {"broken": {"Al–O": 5, "Zr–O": 15}, "made": {"Al–O": 9, "Zr–O": 7}}, "neighbours_Å": "O 2.02, O 2.04, O 2.06, O 2.16, O 2.17, O 2.19, O 2.28", "guest's_Bader_charge_e": 2.64, "cell's_moment_μB": 1.0, "guest's_Hirshfeld_moment_μB": 0.59, "highest_filled_level": {"over_the_film's_valence_edge_eV": 1.9, "share_on_the_guest": 0.49}, "atoms_within_3.6_Å_of_the_guest_xyz": "O 1.25 0.84 -1.35; O -0.20 -1.64 1.19; O -1.41 0.23 -1.49; O -0.65 2.06 0.06; O 1.50 0.30 1.54; O -1.95 0.19 0.99; O 1.75 -1.37 -0.50; Al -2.41 1.51 -0.41; Zr -1.08 2.01 2.12; Zr 1.97 -0.72 -2.50; O -0.76 -3.05 -0.95; Zr 0.90 -3.18 0.21; Zr 0.77 -1.21 3.03; Al -1.24 0.97 -3.05; Zr 3.37 -0.80 0.85; O -0.21 0.70 3.52"}}}, "+5": {"mean_from_its_crystal_eV": {"r²SCAN": -2.55, "r²SCAN+rVV10": -2.69, "PBEsol": -2.37}, "mean_from_the_free_atom_eV": {"r²SCAN": -10.47, "r²SCAN+rVV10": -10.99, "PBEsol": -11.3, "HSE06": -11.24, "DD-PBE0": -11.36}, "r²SCAN_lowest_sites": {"cell 1": {"from_its_crystal_eV": -1.92, "charge_correction_in_that_eV": 1.66, "film's_bonds_changed": {"broken": {"Al–O": 21, "Zr–O": 20}, "made": {"Al–O": 23, "Zr–O": 23}}, "neighbours_Å": "O 1.91, O 1.94, O 1.95, O 2.01, O 2.07, O 2.10", "guest's_Bader_charge_e": 3.04, "cell's_moment_μB": 0, "atoms_within_3.6_Å_of_the_guest_xyz": "O -1.64 0.76 -0.61; O 0.27 0.52 1.85; O 0.23 -1.43 -1.31; O 0.58 1.88 -0.39; O 2.05 -0.24 0.04; O -1.35 -1.47 0.66; Al -0.66 -2.92 -0.48; Zr 2.48 0.91 1.70; Zr -3.10 -0.86 -0.62; Al 0.21 3.27 0.64; O 0.60 -3.30 0.84; O 1.58 1.14 -2.97; Al -0.61 1.12 3.37"}, "cell 2": {"from_its_crystal_eV": -3.17, "charge_correction_in_that_eV": 1.92, "film's_bonds_changed": {"broken": {"Al–O": 11, "Zr–O": 15}, "made": {"Al–O": 10, "Zr–O": 11}}, "neighbours_Å": "O 1.91, O 1.99, O 2.02, O 2.06, O 2.07, O 2.11, O 2.51", "guest's_Bader_charge_e": 3.01, "cell's_moment_μB": 0, "atoms_within_3.6_Å_of_the_guest_xyz": "O 0.76 1.62 0.66; O -1.46 0.67 1.18; O 0.39 -0.09 -1.98; O -1.61 0.58 -1.15; O 0.18 -1.40 1.52; O 1.96 -0.75 -0.22; O -0.29 -2.38 -0.73; Al -2.53 1.63 -0.05; Al -1.09 0.55 -2.87; Zr 1.37 -2.83 0.45; O 2.25 0.30 2.27; Zr 2.33 -0.47 -2.32; Zr -0.76 2.32 2.26"}}}}, "doubts": ["Some of these results are doubtful; see the notes after them."], "notes_on_the_results": {"doubts": ["At charge 0 in cell 2, in r²SCAN, r²SCAN+rVV10, PBEsol, HSE06 and DD-PBE0, an electron lies in the film, away from the guest.", "At charge +1 in cell 1, the program questions the state or energy in DD-PBE0 (unconfirmed_nonmagnetic_state).", "At charge +1 in cell 2, in r²SCAN, r²SCAN+rVV10, PBEsol and HSE06, an electron lies in the film, away from the guest.", "At charge +2 in cell 2, in r²SCAN, r²SCAN+rVV10, PBEsol and HSE06, an electron lies in the film, away from the guest.", "At charge +3 in cell 1, the program questions the state or energy in DD-PBE0 (unconfirmed_nonmagnetic_state).", "At charge +3 in cell 2, in r²SCAN, r²SCAN+rVV10, PBEsol, HSE06 and DD-PBE0, an electron lies in the film, away from the guest.", "At charge +4 in cell 1, in r²SCAN, r²SCAN+rVV10, PBEsol, HSE06 and DD-PBE0, an electron lies in the film, away from the guest.", "At charge +4 in cell 2, the charge may only just stay at the guest, as it didn't in the search's first look, which can have been at another site."]}, "run_times": ["the guest's starting places, by geometry alone, 2 runs: 5 to 6 s each on 4 vCPUs (AMD EPYC 9755).", "relaxations with a learned potential, and not DFT, 24 runs (111 atoms): 6 to 29 s each on one shared H100.", "relaxations at each charge, in r²SCAN at the searches' cutoff, in our DFT code, 2 runs (111 atoms): 183 to 255 s each on one H100.", "relaxations at each charge, in r²SCAN at the searches' cutoff, in our DFT code, 15 runs (111 atoms): 74 to 2,455 s each on 4 vCPUs (AMD EPYC, AMD EPYC 9755).", "single points in r²SCAN, then r²SCAN+rVV10, then PBEsol, with the search for lower states, in our DFT code, 14 runs (110 to 111 atoms): 90 to 435 s each on 8 vCPUs (AMD EPYC, AMD EPYC 9755).", "single points in HSE06, then DD-PBE0, with the search for lower states, in our DFT code, 2 runs (110 atoms): 14 to 20 s each on one H200.", "relaxations of the film with the guest taken out, in r²SCAN at the searches' cutoff, in our DFT code, 2 runs (110 atoms): 465 to 1,960 s each on 4 vCPUs (AMD EPYC 9755).", "single points in r²SCAN, with the search for lower states, in our DFT code, 2 runs (110 atoms): 374 to 522 s each on 8 vCPUs (AMD EPYC 9755).", "single points in HSE06, then DD-PBE0, with the search for lower states, in our DFT code, 11 runs (111 atoms): 21 to 63 s each on one H100.", "single points in HSE06, then DD-PBE0, with the search for lower states, in our DFT code (111 atoms): 215 s on 16 vCPUs (Intel Xeon 6975P-C).", "the free atom in r²SCAN, in our DFT code (1 atoms): 185 s on 8 vCPUs (Intel Xeon).", "the free atom in r²SCAN+rVV10, in our DFT code (1 atoms): 312 s on 8 vCPUs (Intel Xeon).", "the free atom in PBEsol, in our DFT code (1 atoms): 91 s on 8 vCPUs (AMD EPYC).", "the free atom in HSE06, in our DFT code (1 atoms): 146 s on 8 vCPUs (AMD EPYC).", "the free atom in DD-PBE0, in our DFT code (1 atoms): 210 s on 8 vCPUs (AMD EPYC 9755).", "the guest's own crystal, relaxed in r²SCAN, in our DFT code (1 atoms): 25 s on 8 vCPUs (Intel Xeon).", "the guest's own crystal, relaxed in r²SCAN+rVV10, in our DFT code (1 atoms): 25 s on 8 vCPUs (Intel Xeon).", "the guest's own crystal, relaxed in PBEsol, in our DFT code (1 atoms): 19 s on 8 vCPUs (AMD EPYC)."]}